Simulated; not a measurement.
{"formula": "Sr2RhSbO6", "space_group": "P2_1/c", "property": "Mössbauer parameters", "of": {"nucleus": "121Sb"}, "method": {"name": "r²SCAN", "program": "dft", "known_error": "In our tests its isomer shifts missed 16 measured ones by 0.5 mm/s on average, and its quadrupole couplings missed 83 measured ones of various elements, three of them Sb's, by 10% in the median."}, "notes": ["The parameters are for atoms at rest. Velocities are for the γ ray of 37.13 keV. The coupling is eQVzz, for the ground level's tabulated quadrupole moment Q of −543 mb (Stone, IAEA, INDC(NDS)-0833, 2021).", "The isomer shift is against InSb, from the density at the nucleus by a straight line that is fitted to the measured shifts of 16 sites. In our tests that line put InSb itself at +0.47 mm/s, and not at zero. How well it ranks similar crystals hasn't been tested.", "Spin–orbit coupling is left out, which can move the gradients at and beside Sb. In our tests it moved some heavy elements' by next to nothing, and Bi's in Bi₂Se₃ by over half.", "Where the asymmetry is near 1, the signs and Vzz's axis say little."], "caution": "The crystal's structure or ground state is in some doubt; see the notes after the results.", "structure": {"cell": {"a": 5.649, "b": 5.61, "c": 9.743, "beta": 125.35}, "sites": [["Sr", "4e", 0.2438, 0.0292, 0.7491], ["Rh", "2a", 0, 0, 0], ["Sb", "2d", 0.5, 0, 0.5], ["O", "4e", 0.1867, 0.2125, 0.464], ["O", "4e", 0.253, 0.7211, 0.464], ["O", "4e", 0.3238, 0.0086, 0.255]], "relaxed_in": "r²SCAN", "starting_structure": "a calculated one from the Alexandria database"}, "values": {"sites": {"Sb": {"isomer_shift_mm_per_s": 7.8, "quadrupole_coupling_mm_per_s": 0.29, "Vzz_1e21_V_per_m2": -0.65, "asymmetry": 0.96, "Vzz_axis": "at 38° to its shortest bond (to O)"}}}, "ground_state": {"method": "r²SCAN", "program": "dft", "energy_above_hull_meV_per_atom": 19, "magnetic_order": "none"}, "notes_on_the_results": {"notes": ["By Löwdin's projections, Sb's valence shell holds 0.94 s and 1.78 p electrons, of which the p orbital along the axis of Vzz holds 0.60 electrons, and the two across it 0.59 each on average. These counts move charge from anions to cations, so they compare only between sites with like neighbours, and to about 0.03 electron. In our tests an imbalance of under 0.2 electron followed the gradient poorly. In a few test crystals an s electron was worth about −19 mm/s of shift, and a p electron +1.", "The remaining notes are on the crystal's structure and ground state.", "In our tests on compounds of Rh, Ir, Pd, Pt or Au with oxygen or a halogen, so narrow a gap in r²SCAN was typically 45 to 65% narrower than HSE06's, which may itself be too wide."]}, "run_times": {"this_property": ["r²SCAN single point with electric field gradients (20 atoms, 150 k-points): 12 s on 16 vCPUs (AMD EPYC).", "r²SCAN single point (20 atoms, 150 k-points): 16 s on 16 vCPUs (AMD EPYC).", "Together these used 7.5 vCPU-minutes."]}}